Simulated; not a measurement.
{"formula": "Mg3BN3", "space_group": "P6_3/mmc", "property": "surface energy and band edges", "of": {"face": "(1 0 -1 1)", "terminations": ["half a plane of Mg, with Mg at 0.12 Å and 2 N at 0.50 Å beneath it as cut", "half a plane of Mg, with N at 0.50 Å beneath it as cut"]}, "method": {"name": "r²SCAN on a slab, with HSE06 for the band edges that are marked so", "program": "dft", "known_error": "We haven't tested such a face's values against measurement."}, "notes": ["The surface stress is rough: in our test on one face of a metal, it went from 0.8 to 1.9 N/m with the mesh and the thickness.", "The cut leaves half of one plane on each side, and a face that ends in a whole plane can have very different values.", "The cut breaks 14.8 Mg–N (2.04 to 2.66 Å) bonds per nm², for the two new faces together.", "The slab's two sides differ, so its energy and stress are their means, and any pair of numbers is in the order of the terminations.", "The slab is bare and stoichiometric. A learned potential (PET-OMat) chose its cut and starting positions, from which r²SCAN relaxed it, with its middle held. A reconstruction may have been missed.", "The remaining notes are on the crystal's structure and ground state.", "The gap in r²SCAN is typically 20 to 30% too narrow, by our tests."], "caution": "Some of these results are doubtful; see the notes after them.", "values": {"mean_surface_energy_J_per_m2": 1.39, "ionisation_energy_eV": null, "electron_affinity_eV": null, "mean_tensile_surface_stress_averaged_over_directions_N_per_m": -0.2, "outer_atoms_move_out_from_slab_middle_A": [{"Mg": 0.02}, {"Mg": 0.08}]}, "structure": {"cell": {"a": 3.535, "c": 16.005}, "sites": [["Mg", "2b", 0, 0, 0.25], ["Mg", "4f", "1/3", "2/3", 0.1227], ["B", "2a", 0, 0, 0], ["N", "2c", "1/3", "2/3", 0.25], ["N", "4e", 0, 0, 0.0837]], "relaxed_in": "r²SCAN", "starting_structure": "a measured one from the Crystallography Open Database", "slab": {"atoms": 168, "thickness_A": 18.0, "surface_cell": {"a": 7.07, "b": 16.39, "gamma": 83.8}}}, "ground_state": {"method": "r²SCAN", "program": "dft", "energy_above_hull_meV_per_atom": 16, "magnetic_order": "none"}, "notes_on_the_results": {"notes": ["Once relaxed, the slab seems to have an electric field inside, which tilts its levels from one face to the other. So its levels are unreliable, and aren't given as values.", "Relaxing forms new Mg–N bonds of 2.01 Å in place of severed ones.", "It moves Mg atoms by up to 3.0 Å, so the values are of a face that has rearranged, and may no longer end as it was cut.", "The slab has next to no gap, because its faces have states of their own or charge passes between them. Moments or a larger reconstruction could open a gap and lower the energy.", "The remaining notes are on the crystal's structure and ground state.", "Only estimates put some other structures of this formula higher, so one may still be lower. They rest partly on a stored DFT result in the DFT code's r²SCAN+rVV10, shifted by a fit to the scale of the DFT code's r²SCAN, and partly on a structure that a learned potential relaxed, and DFT didn't."]}, "run_times": {"this_property": ["The learned potential PET-OMat, first guess at the structure, which DFT may not use (14 atoms): 8 s on 4 vCPUs (Intel Xeon).", "The learned potential PET-OMat, screening and relaxations of candidate slabs, 4 runs (at most 128 atoms): from 64 s (1 face) to 12 min (15 faces) on 16 vCPUs, summing to 19 min.", "r²SCAN relaxation in a fixed cell, 7 runs (cell with vacuum): from 54 s (56 atoms, 5 k-points, 4 steps) to 8.3 h (168 atoms, 18 k-points, 15 steps) on 16 vCPUs (AMD EPYC), summing to 9.1 h.", "r²SCAN single point, 14 runs: from 3 s (14 atoms, 1,280 k-points) to 15 min (112 atoms, 32 k-points, cell with vacuum) on 16 vCPUs, summing to 50 min.", "r²SCAN single point, 7 runs: from 7 s (14 atoms, 72 k-points) to 44 s (28 atoms, 36 k-points, cell with vacuum) on 4 vCPUs, summing to 2.4 min.", "r²SCAN single point, 2 runs (168 atoms, 32 k-points, cell with vacuum): 20 to 23 min each on 32 vCPUs (AMD EPYC).", "r²SCAN single point with band energies, 2 runs (cell with vacuum): 2.1 min (84 atoms, 12 k-points, bands at 23 k-points) and 4.5 min (126 atoms, 8 k-points, bands at 14 k-points) on 16 vCPUs (AMD EPYC).", "r²SCAN single point with band energies, 2 runs (14 atoms, bands at 1 k-point): 2 s (72 k-points) and 3 s (98 k-points) on 4 vCPUs (AMD EPYC).", "r²SCAN single point with band energies (168 atoms, 32 k-points, bands at 17 k-points, cell with vacuum): 35 min on 32 vCPUs (AMD EPYC).", "HSE06 single point, 3 runs: from 12 s (14 atoms, 98 k-points) to 21 min (84 atoms, 2 k-points, cell with vacuum) on 16 vCPUs (AMD EPYC), summing to 26 min.", "HSE06 single point (112 atoms, 6 k-points, cell with vacuum): 82 min on 32 vCPUs (AMD EPYC).", "Together these used 258 vCPU-hours.", "These runs were for 5 cuts of its faces together."]}}